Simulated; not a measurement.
{"formula": "InAl3P4", "space_group": "P-43m", "property": "a dopant's or impurity's charge states, levels and formation energy", "of": {"defect": "interstitial K"}, "series": ["Guests between the atoms in InAl3P4 (P-43m)", "K between the atoms in different crystals"], "results": {"r²SCAN": {"method": {"name": "r²SCAN supercell at one k-point, searched from several starting structures in PBEsol, corrected for its size, and set against HSE06's band edges, with the energies of the states that are stable or nearly so from a larger supercell of 96 atoms", "program": "VASP 6.6.1 for the supercells and the alignment of the band edges, and our DFT code for the host's permittivities, gap in HSE06 and competing phases, with our own scripts for the search, the relaxations and the size correction", "known_error": "As it's run here, against 10 measured levels of interstitials (all in Si or Ge), this method was 0.08 eV off on average, or 7% of the gap (18% at worst), where guessing mid-gap is 27% off. Any that it didn't find in the gap (2) count as at its edge. That passed our mark. The tests of the method as it's run here weren't blind: the calculation, and our rules for which values count, were refined after results on those cases had been seen, though nothing was fitted to them. Formation energies were checked only for 8 interstitial 3d metals in Si, and were 0.43 eV (16%) from measured ones on average, and mostly too low.", "formation_energies": "They are VASP's, all raised by 0.01 eV, which is our DFT code's difference from it on single points at a charge of +1, each with its own elements. That is because VASP's PAW files here are lighter."}, "values": {"host_band_gap_in_HSE06_eV": 2.4, "stable_charges": [1], "further_charges_may_be_stable": true, "transition_levels": [], "formation_energy_with_fermi_level_at_valence_band_top_eV": {"+1": 2.66}, "formation_energy_with_fermi_level_in_mid_gap_eV": 3.86, "growth_for_these_energies": {"favours_the_defect": "most", "chemical_potentials_from_elements_at_0_K_eV": {"K": -0.84}, "in_equilibrium_with": ["the phases into which the crystal would decompose, in its place", "solid InP from the Materials Project", "solid KInP from Alexandria"]}}, "bader_charges": {"method": "Bader's partition of r²SCAN's density in our DFT code, on VASP's structures and spins, in units of e. They are usually much smaller than formal charges.", "by_the_cell's_charge": {"+1": {"guest": 0.59, "nearest_neighbours": [{"element": "In", "count": 1, "mean_charge": 0.91, "in_the_perfect_crystal": 0.95}, {"element": "Al", "count": 3, "mean_charge": 2.13, "in_the_perfect_crystal": 2.2}, {"element": "P", "count": 6, "mean_charge": -1.85, "in_the_perfect_crystal": -1.89}]}, "−1": {"guest": 0.72, "nearest_neighbours": [{"element": "In", "count": 1, "mean_charge": 0.87, "in_the_perfect_crystal": 0.95}, {"element": "Al", "count": 1, "mean_charge": 1.24, "in_the_perfect_crystal": 2.2}, {"element": "P", "count": 4, "mean_charge": -1.9, "in_the_perfect_crystal": -1.89}]}}}, "second_code": {"method": "Our DFT code repeated the stable states in r²SCAN as single points on VASP's structures and spins, with its own PAW files and its own energies of the elements. It then searched each for a lower electronic state, with the spin free and the atoms held. The structures, the band edges, any change in a larger supercell and any hydrogen-like estimate are taken from the first calculation, so those aren't checked.", "formation_energy_from_the_elements_in_mid_gap": {"VASP_eV": 3.01, "dft_eV": 3.02, "difference_as_percent": 0.5}, "search_by_charge": {"+1": "It found no state more than 0.05 eV lower.", "−1": "It found no state more than 0.05 eV lower."}}}, "HSE06": {"method": {"name": "HSE06 supercell at one k-point, with the atoms relaxed from where r²SCAN left them after a search in PBEsol, and corrected for its size, with r²SCAN's changes of energy in a larger supercell of 96 atoms", "program": "Our DFT code, after the semilocal runs in VASP 6.6.1, with our own scripts for the search, the relaxations and the size correction", "known_error": "As it's run here, against 9 measured levels of interstitials (all in Si or Ge), this method was 0.13 eV off on average, or 12% of the gap (28% at worst), where guessing mid-gap is 26% off. Any that it didn't find in the gap (2) count as at its edge. That missed our pass mark, since it lacked over a fifth of the levels. It gave no value for 1 more. The tests of the method as it's run here weren't blind: the calculation, and our rules for which values count, were refined after results on those cases had been seen, though nothing was fitted to them."}, "values": {"host_band_gap_eV": 2.4, "stable_charges": [1], "further_charges_may_be_stable": true, "transition_levels": []}}, "DD-RSH-CAM": {"method": {"name": "DD-RSH-CAM supercell at one k-point, with the atoms relaxed from where r²SCAN left them after a search in PBEsol, and corrected for its size, with r²SCAN's changes of energy in a larger supercell of 96 atoms", "program": "Our DFT code, after the semilocal runs in VASP 6.6.1, with our own scripts for the search, the relaxations and the size correction", "known_error": "As it's run here, against 9 measured levels of interstitials (all in Si or Ge), this method was 0.23 eV off on average, or 20% of the gap (54% at worst), and mostly too high, where guessing mid-gap is 26% off. Any that it didn't find in the gap (2) count as at its edge. That missed our pass mark, since it lacked over a fifth of the levels. It gave no value for 1 more. The tests of the method as it's run here weren't blind: the calculation, and our rules for which values count, were refined after results on those cases had been seen, though nothing was fitted to them."}, "values": {"host_band_gap_eV": 2.55, "stable_charges": [1], "further_charges_may_be_stable": true, "transition_levels": []}}}, "agreement": "The functionals r²SCAN, HSE06 and DD-RSH-CAM agree that this defect can turn positive (a donor level), and that it is stable at a charge of +1. A level counts here however deep it is, and needn't dope the crystal. Further charges may be stable in each. These results aren't independent: the hybrids start from r²SCAN's structures and spins, or from each other's, and try no other charge, and r²SCAN takes HSE06's band edges.", "formation_energy_from_the_elements_in_mid_gap": {"about": "The guest comes from its element at 0 K, and any atom that it replaces returns to its own, so no compound limits their chemical potentials. The Fermi level is in the middle of HSE06's gap, and each method has its own lowest charge there. The elements have r²SCAN's structures and magnetic orders in each method, but for weak moments and moves worth under 0.05 eV, and any change that r²SCAN found in a larger supercell is added in each. Unless it's noted otherwise, the r²SCAN and rev-vdW-DF2 values are VASP's, shifted by our DFT code's difference from it on single points in r²SCAN. The HSE06 value comes from the same code and supercells as its levels, with no dispersion forces. The rev-vdW-DF2 value comes from single points in VASP on r²SCAN's structures and spins, at each charge within 0.5 eV of the lowest in r²SCAN. HSE06's and rev-vdW-DF2's formation energies haven't been checked against measurements.", "r²SCAN": {"program": "VASP, shifted towards our DFT code", "charge": 1, "energy_eV": 3.02}, "HSE06": {"program": "our DFT code", "charge": 1, "energy_eV": 3.16, "by_charge_with_fermi_level_at_valence_band_top_eV": {"+1": 1.96}}, "rev-vdW-DF2": {"program": "VASP, shifted towards our DFT code", "charge": 1, "energy_eV": 2.84}, "agreement": {"on_the_sign": "they agree", "spread_eV": 0.32, "spread_as_percent_of_the_mean_size": 11}}, "explaining_quantities": {"about": "These are for the first supercell, and the charges that came out stable, except those whose energy is only an estimate. Each functional relaxes from the last one's structure, and stops once it's predicted to gain under 8 meV more (16 in r²SCAN, after its first step), so distances may be a few hundredths of an Å off its own minimum, or still the last one's. One k-point can split bonds that should be equal, by as much as 6% for a soft centre in a narrow gap, and so a splitting of that size doesn't show a real distortion. A guest's move off its site may be false too. Orbitals are Kohn–Sham ones at the supercell's one k-point, which misses the band edges, and count from that functional's own valence-band top with no correction for the cell's charge, so they aren't transition levels. The nearest atoms needn't all be bonded.", "host_band_edges_on_r²SCAN's_structure_with_the_mean_potentials_aligned": {"r²SCAN": {"valence_band_top_eV": 0.0, "conduction_band_bottom_eV": 2.06}, "HSE06": {"valence_band_top_eV": -0.28, "conduction_band_bottom_eV": 2.12}}, "host_static_permittivity_in_r²SCAN_principal_values": [10.2, 10.2, 10.2], "r²SCAN": {"moments_and_shares": "within VASP's atomic spheres", "by_charge": {"+1": {"nearest_atoms_Å": {"Al": [2.68, 2.68, 2.68], "In": [2.73], "P": [2.84, 2.84, 2.84, 2.87, 2.87, 2.88]}, "largest_move_of_a_host_atom_Å": 0.36, "the_cell's_moment_μB": 0, "highest_filled_orbital": {"eV": -0.49, "percent_on_the_guest": 1}, "lowest_empty_orbital": {"eV": 2.29, "percent_on_the_guest": 7}}, "-1": {"is_settled": false, "nearest_atoms_Å": {"P": [2.75, 3.02, 3.07, 3.07], "Al": [2.83, 3.38], "In": [3.26]}, "largest_move_of_a_host_atom_Å": 1.78, "the_cell's_moment_μB": 0, "highest_filled_orbital": {"eV": 1.51, "percent_on_the_guest": 2}, "lowest_empty_orbital": {"eV": 2.35, "percent_on_the_guest": 6}}}}, "HSE06": {"moments_and_shares": "Hirshfeld's and Voronoi's, in our DFT code", "by_charge": {"+1": {"nearest_atoms_Å": {"Al": [2.68, 2.68, 2.68], "In": [2.74], "P": [2.82, 2.83, 2.83, 2.86, 2.86, 2.87]}, "largest_move_of_a_host_atom_Å": 0.36, "the_cell's_moment_μB": 0, "highest_filled_orbital": {"eV": -0.53, "percent_on_the_guest": 1}, "lowest_empty_orbital": {"eV": 2.66, "percent_on_the_guest": 2}}, "-1": {"is_settled": false, "nearest_atoms_Å": {"P": [2.76, 3.02, 3.06, 3.07], "Al": [2.82, 3.38], "In": [3.28]}, "largest_move_of_a_host_atom_Å": 1.77, "the_cell's_moment_μB": 0, "highest_filled_orbital": {"eV": 1.59, "percent_on_the_guest": 1}, "lowest_empty_orbital": {"eV": 2.73, "percent_on_the_guest": 3}}}}, "DD-RSH-CAM": {"moments_and_shares": "Hirshfeld's and Voronoi's, in our DFT code", "by_charge": {"+1": {"nearest_atoms_Å": {"Al": [2.68, 2.68, 2.68], "In": [2.74], "P": [2.82, 2.83, 2.83, 2.86, 2.86, 2.86]}, "largest_move_of_a_host_atom_Å": 0.37, "the_cell's_moment_μB": 0, "highest_filled_orbital": {"eV": -0.53, "percent_on_the_guest": 1}, "lowest_empty_orbital": {"eV": 2.82, "percent_on_the_guest": 2}}, "-1": {"is_settled": false, "nearest_atoms_Å": {"P": [2.76, 3.02, 3.05, 3.07], "Al": [2.82, 3.38], "In": [3.28]}, "largest_move_of_a_host_atom_Å": 1.77, "the_cell's_moment_μB": 0, "highest_filled_orbital": {"eV": 1.56, "percent_on_the_guest": 1}, "lowest_empty_orbital": {"eV": 2.89, "percent_on_the_guest": 3}}}}}, "structure": {"host": {"relaxed_in": "r²SCAN", "relaxed_by": "our DFT code", "cell": {"a": 5.579}, "sites": [["In", "1a", 0, 0, 0], ["Al", "3c", 0, 0.5, 0.5], ["P", "4e", 0.261, 0.261, 0.261]], "starting_structure": "an ordered model of a disordered alloy, made by putting other elements into a structure from the Materials Project or the Crystallography Open Database and relaxing it with the learned potential PET-OMat"}, "defect_in_r²SCAN": {"supercell_vectors_Å": [[-5.579, -5.579, 5.579], [-5.579, 5.579, 5.579], [-5.579, 0.0, -11.159]], "the_16_nearest_atoms_from_the_guest_by_charge_Å": {"+1": [["Al", -1.57, -1.5, 1.57], ["Al", -1.58, 1.56, -1.49], ["Al", 1.49, 1.56, 1.58], ["In", 1.57, -1.58, -1.57], ["P", -0.09, 2.83, 0.09], ["P", -2.84, 0.06, 0.07], ["P", -0.07, 0.06, 2.84], ["P", -0.1, 0.06, -2.87], ["P", 2.87, 0.06, 0.1], ["P", -0.08, -2.88, 0.08], ["P", -2.62, 2.61, 2.61], ["Al", 1.33, 1.41, -4.17], ["Al", 4.19, 1.41, -1.32], ["Al", 1.37, -4.17, 1.44], ["Al", -1.44, -4.17, -1.37], ["Al", -1.45, -1.38, -4.17]], "-1, not settled": [["P", -1.54, 1.8, -1.41], ["Al", 1.63, -1.56, 1.72], ["P", 2.06, -2.11, -0.63], ["P", 2.01, 0.92, 2.13], ["P", -0.74, -2.09, 2.13], ["In", -2.35, -0.45, -2.22], ["Al", 0.52, 2.5, -2.21], ["Al", -2.35, 2.49, 0.66], ["Al", 0.62, -3.33, -2.05], ["In", 3.41, -0.53, -2.03], ["P", -0.73, -1.93, -3.47], ["Al", -2.19, -3.33, 0.75], ["P", 1.9, 0.99, -3.44], ["P", -3.6, -1.92, -0.61], ["P", 1.92, 3.6, -0.63], ["Al", 3.38, 2.27, 0.75]]}}}, "notes": {"on all the methods": ["Charges from +1 to −1 were calculated, in a supercell of 48 atoms whose images lie 9.7 Å apart. There, at one mean-value k-point, away from Γ, VASP relaxed 82 defect structures with PBEsol, and then, with r²SCAN, the best at each charge that the defect held. A relaxation stops, often at its first step in the second functional, once it is predicted to gain under 4 meV more in the first or 8 meV in the second (16 after its first step), and that gain is counted. One that runs out of steps may have up to 50 meV left. The size correction (after Kumagai and Oba) uses a static permittivity of 10.2. Of the structures in PBEsol, 60 began from random places, at charges of +1, 0 and −1, and ten of these came to no usable end. An earlier best structure at each such charge was also relaxed further in PBEsol, towards a tolerance of 0.2 meV. Where PBEsol left other forms near the best there, the lowest few were relaxed in r²SCAN too. Last, three in PBEsol began from the best structure of a nearby charge. That stage, with its finds carried to nearby charges, lowered the first supercell's own state by 0.29 eV at 0 and 0.83 eV at −1. Since the first supercell's size can decide between close structures, one more of them, at a charge of −1, was relaxed in r²SCAN in a larger one too. No clearly lower state came of that.", "At a charge of −1 the defect has more electrons than its kind usually holds. The extra electrons may be trapped on the host's atoms beside it, and no run shows whether they would be lower if trapped far away.", "Only its likeliest places and some random ones were calculated, so a lower one may have been missed.", "A guest that takes a host atom's site, and leaves that atom between the others, can count as this defect too, but the search often misses such forms. The values aren't compared with those of the two as separate defects, which may cost less.", "Only the nearest neighbours are listed, so longer bonds may be left out.", "Every value leaves out spin–orbit coupling, which in r²SCAN narrows the host's gap by 0.04 eV (2%).", "The host was relaxed with its symmetry kept. On a coarser k-mesh that both codes took, VASP's gap with the supercell's PAW files differs from our DFT code's in HSE06 by +0.001 eV (+0.1%), and in DD-RSH-CAM by +0.004 eV (+0.1%).", "DD-RSH-CAM's share of exact exchange comes from the electronic permittivity in r²SCAN, and wasn't made self-consistent. Fitted to the screening in the random-phase approximation on r²SCAN's bands, its inverse range is 1.23 Å⁻¹.", "The search can still miss a lower structure. In 91 settled defects of a random sample, twelve further random starting structures at each charge that they held lowered the least energy at some Fermi level by over 0.1 eV in 11, in r²SCAN's first supercell. The median of those falls was 0.4 eV (17% of the gap), and the largest 1.9 eV. Counting unstable charges too, 27 of 424 states fell by over 0.1 eV. This record's search had one more round than was tested there, and how often that still misses a structure wasn't measured.", "At a charge of 0, the search's last stage replaced its earlier state, for a gain of under 0.5 eV. That earlier state could still be the lower in a larger supercell or a hybrid.", "To scale any error here, 0.1 eV is 4.2% of this crystal's gap in HSE06. The tests and other runs of ours that the methods' notes cite mostly used earlier builds of the programs."], "on r²SCAN": ["Aligned by the mean electrostatic potential, HSE06's valence-band top lies 0.28 eV below r²SCAN's, and its conduction-band bottom 0.06 eV above r²SCAN's, whose gap is 2.06 eV with the supercell's settings. Unless it is said below, a deep level stays put while those edges move, so its depth changes by that edge's shift.", "With r²SCAN, VASP also relaxed the states that are stable or nearly so in a larger supercell, of 96 atoms whose images lie 13.7 Å apart, and corrected them likewise. That changed their energies by +0.02 eV at +1, 0.00 eV at 0 and +0.03 eV at −1. The results include those changes, while the structures are the first cell's. Any other charge takes the change of the nearest one that was repeated. Counting from the valence-band top, the first cell alone gave (+1/−1) at 2.28 eV. Not all of that is settled.", "At a charge of +1, it has 3 Al at 2.68 Å, 1 In at 2.73 Å and 6 P at 2.84 to 2.88 Å. At a charge of −1, it has 4 P at 2.75 to 3.07 Å, 1 Al at 2.83 Å and 1 In at 3.26 Å, and one Al atom has moved 1.8 Å away from it.", "These energies put the crystal 12 meV per atom above its competing phases of other formulas, which is within the functional's error, so it is taken as level with them, which narrows the chemical potentials' range or fixes them. From its element at 0 K, whatever else that would form, it costs 0.84 eV less.", "A charge more negative than 0 would be unusual for this defect, and isn't counted. Whether a charge more negative than +1 is stable isn't known, since that turns on an energy that this method can't give.", "These numbers aren't settled, and are only for information. With the Fermi level at the valence-band top, the formation energy came out at 7.24 eV at a charge of −1. Counted from the valence-band top, the runs put the level (+1/−1) at 2.29 eV.", "HSE06 often makes so wide a gap too narrow, by a few tenths of an eV or, in the widest, by over 2 eV, so levels may lie further from one edge or both than is given, and one just inside the true gap may be missed. The edges' error also passes into the formation energies of charged states, and of those with a shallow or localised carrier.", "The chemical potentials rest on energies at 0 K in r²SCAN, by our DFT code, of the elements, the host and any competing phases, each relaxed within its symmetry and searched for lower magnetic states in small cells. Those phases were picked from lists of known and predicted crystals by earlier calculations and learned potentials' estimates, so one may have been missed. Unmeasured cells that seem to be only the host with a little of the guest weren't counted.", "The potentials depend on a compound of which our lists have no measured structure. If it isn't really so stable, the defect would usually cost less."], "on HSE06": ["Our DFT code then relaxed the perfect cell and three of the defect's structures in HSE06, on the same lattice. The perfect cell's atoms moved by up to 0.01 Å, which gained 0.00 eV, and the defect's structures were given the same moves beforehand. The valence-band top and the gap of 2.40 eV are HSE06's by our DFT code for the crystal's own cell, whose atoms were relaxed likewise, but on a k-mesh and with its symmetry kept. That hardly changed the gap.", "The study in r²SCAN has these doubts. A charge more negative than 0 would be unusual for this defect, and isn't counted. Whether a charge more negative than +1 is stable isn't known, since that turns on an energy that this method can't give. The hybrid started only from its structures, so a level beside a charge of −1 isn't settled here either.", "At each structure's end our DFT code searched for a lower electronic state, with the net spin free. The atoms were held in that search, so it can miss a state that is lower only once they have moved. For the states that count it found none more than 0.03 eV lower.", "With r²SCAN, VASP also relaxed the states that are stable or nearly so in a larger supercell, of 96 atoms whose images lie 13.7 Å apart, and corrected them likewise. That changed their energies by +0.02 eV at +1, 0.00 eV at 0 and +0.03 eV at −1. HSE06 wasn't run in that cell, and its energies at those charges are given the same changes. Any other charge takes the change of the nearest one that was repeated.", "As the Fermi level rises through the gap, the defect's charge seems to go from +1 to −1. (+1/−1) isn't settled, and came out 2.22 eV above the valence-band top and 0.18 eV below the conduction-band bottom. It takes more than one electron at once (negative U), and there the charge 0 lies 0.10 eV higher by a hydrogen-like estimate.", "Counting from the valence-band top, the study from r²SCAN's energies, in the same gap, has (+1/−1) at 2.29 eV. Not all of that study's levels are settled.", "At a charge of +1, it has 3 Al at 2.68 Å, 1 In at 2.74 Å and 6 P at 2.82 to 2.87 Å. At a charge of −1, it has 4 P at 2.76 to 3.07 Å, 1 Al at 2.82 Å and 1 In at 3.28 Å, and one Al atom has moved 1.8 Å away from it.", "The defect's own relaxation in HSE06 gained 0.01 eV at +1, 0.01 eV at 0 and 0.01 eV at −1.", "HSE06 often makes so wide a gap too narrow, by a few tenths of an eV or, in the widest, by over 2 eV, so levels may lie further from one edge or both than is given, and one just inside the true gap may be missed."], "on DD-RSH-CAM": ["Our DFT code then relaxed the perfect cell and three of the defect's structures in DD-RSH-CAM, on the same lattice. The perfect cell's atoms hardly moved. The valence-band top and the gap of 2.55 eV are DD-RSH-CAM's by our DFT code for the crystal's own cell, whose atoms were relaxed likewise, but on a k-mesh and with its symmetry kept. That hardly changed the gap. DD-RSH-CAM's share of exact exchange falls from 100% at short range to 13% at long range, which is the inverse of the crystal's electronic permittivity, and is half way between at 0.4 Å.", "The study in r²SCAN has these doubts. A charge more negative than 0 would be unusual for this defect, and isn't counted. Whether a charge more negative than +1 is stable isn't known, since that turns on an energy that this method can't give. The hybrid started only from its structures, so a level beside a charge of −1 isn't settled here either.", "At each structure's end our DFT code searched for a lower electronic state, with the net spin free. The atoms were held in that search, so it can miss a state that is lower only once they have moved. For the states that count it found none more than 0.03 eV lower.", "With r²SCAN, VASP also relaxed the states that are stable or nearly so in a larger supercell, of 96 atoms whose images lie 13.7 Å apart, and corrected them likewise. That changed their energies by +0.02 eV at +1, 0.00 eV at 0 and +0.03 eV at −1. DD-RSH-CAM wasn't run in that cell, and its energies at those charges are given the same changes. Any other charge takes the change of the nearest one that was repeated.", "As the Fermi level rises through the gap, the defect's charge seems to go from +1 to −1. (+1/−1) isn't settled, and came out 2.29 eV above the valence-band top and 0.26 eV below the conduction-band bottom. It takes more than one electron at once (negative U), and there the charge 0 lies 0.15 eV higher.", "Counting from the valence-band top, the study from r²SCAN's energies, in HSE06's gap of 2.4 eV, has (+1/−1) at 2.29 eV. That puts (+1/−1) 0.11 eV below HSE06's conduction-band bottom. Not all of that study's levels are settled.", "At a charge of +1, it has 3 Al at 2.68 Å, 1 In at 2.74 Å and 6 P at 2.82 to 2.86 Å. At a charge of −1, it has 4 P at 2.76 to 3.07 Å, 1 Al at 2.82 Å and 1 In at 3.28 Å, and one Al atom has moved 1.8 Å away from it.", "The defect's own relaxation in DD-RSH-CAM gained 0.01 eV at +1, 0.01 eV at 0 and 0.01 eV at −1.", "The following capture's numbers are only for information, and aren't settled, since one of its two states isn't counted as stable. At a charge of −1 the defect can capture a hole from the valence-band top, which frees 2.14 eV. The atoms then move, by 1.6 amu^½ Å in mass-weighted distance, and give 0.18 eV to phonons, so the emission peaks at 1.96 eV. Of that relaxation, 0.04 eV is the correction for the cell's size, mostly for the ions' polarisation beyond it. The motion and its forces are only those within the cell. By the forces that set off that motion, the phonons' mean energy is 41 meV, and so the Huang–Rhys factor is 4.3. That makes the band 0.20 eV wide at half its height in the cold, and 0.25 eV at 300 K. The two states' parabolas cross 5.4 eV up, which is the classical barrier to capture without light. Any error in DD-RSH-CAM's gap passes into these energies. This capture is at the level (0/−1), 2.14 eV above the valence-band top and 0.41 eV below the conduction-band bottom. That isn't among the levels above, since the state at a charge of 0 misses being stable by 0.15 eV where it comes nearest. In that state, with one unpaired electron, it has 4 P at 2.76 to 3.12 Å, 1 Al at 2.77 Å and 1 In at 3.20 Å, and one Al atom has moved 1.7 Å away from it."]}, "run_times": ["HSE06 single point, with a search for lower states, in our DFT code (48 atoms): 54 s on 8 vCPUs (AMD EPYC).", "HSE06 relaxation, with a search for lower states, in our DFT code, 4 runs (48 to 49 atoms): 34 to 165 s each on 8 vCPUs (AMD EPYC, Intel Xeon).", "HSE06 band edges of the host in our DFT code, 2 runs (8 atoms): 5 to 9 s each on 16 vCPUs (AMD EPYC).", "HSE06 relaxation of the host's own cell in our DFT code (8 atoms): 13 s on 8 vCPUs (AMD EPYC).", "DD-RSH-CAM single point, with a search for lower states, in our DFT code, 2 runs (48 to 49 atoms): 67 to 464 s each on 8 vCPUs (AMD EPYC, Intel Xeon).", "DD-RSH-CAM relaxation, with a search for lower states, in our DFT code, 4 runs (48 to 49 atoms): 33 to 186 s each on 8 vCPUs (AMD EPYC, Intel Xeon).", "DD-RSH-CAM band edges of the host in our DFT code, 2 runs (8 atoms): 6 to 10 s each on 16 vCPUs (AMD EPYC).", "DD-RSH-CAM relaxation of the host's own cell in our DFT code (8 atoms): 36 s on 8 vCPUs (Intel Xeon).", "HSE06 single point of a reference in our DFT code (1 atoms): 9 s on 8 vCPUs (AMD EPYC).", "r²SCAN single point, with a search for lower states, in our DFT code, 3 runs (48 to 49 atoms): 22 to 65 s each on 8 vCPUs (AMD EPYC, Intel Xeon).", "r²SCAN single point of a reference in our DFT code (1 atoms): 6 s on 8 vCPUs (AMD EPYC)."]}